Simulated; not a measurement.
{"formula": "Y3InS6", "space_group": "Cmc2_1", "property": "electric field gradients and quadrupole couplings", "method": {"name": "r²SCAN", "program": "dft", "known_error": "In our tests on 74 crystals, 83 quadrupole couplings of various elements lay typically 10% from the measured ones, and within 25% four times in five, though small ones can be far off."}, "notes": ["The gradients are for atoms at rest. Vzz is the tensor's principal value of largest size. A coupling is the size of eQVzz/h, for the isotope's tabulated quadrupole moment Q (Stone, IAEA, INDC(NDS)-0833, 2021). A site's number counts its element's sites in the structure's order.", "Spin–orbit coupling is left out, which can move the gradients at and beside In. In our tests it moved some heavy elements' by next to nothing, and Bi's in Bi₂Se₃ by over half.", "The remaining notes are on the crystal's structure and ground state.", "The gap in r²SCAN is typically 20 to 30% too narrow, by our tests."], "caution": "Some of these results are doubtful; see the notes after them.", "values": {"sites": {"Y1": {"Vzz_1e21_V_per_m2": -3.34, "asymmetry": 0.5}, "Y2": {"Vzz_1e21_V_per_m2": -6.13, "asymmetry": 0.53}, "In": {"Vzz_1e21_V_per_m2": -7.78, "asymmetry": 0.39, "Vzz_axis": "along c (towards a neighbouring S)", "isotope": "115In", "quadrupole_coupling_size_MHz": 145, "highest_NQR_line_MHz": 23.9}, "S1": {"Vzz_1e21_V_per_m2": 11.8, "asymmetry": 0.16, "isotope": "33S", "quadrupole_coupling_size_MHz": 19.8, "highest_NQR_line_MHz": 9.93}, "S2": {"Vzz_1e21_V_per_m2": 5.31, "asymmetry": 0.04, "isotope": "33S", "quadrupole_coupling_size_MHz": 8.92, "highest_NQR_line_MHz": 4.46}, "S3": {"Vzz_1e21_V_per_m2": 1.0, "asymmetry": 0.9, "isotope": "33S", "quadrupole_coupling_size_MHz": 1.67, "highest_NQR_line_MHz": 0.942}, "S4": {"Vzz_1e21_V_per_m2": 7.76, "asymmetry": 0.43, "isotope": "33S", "quadrupole_coupling_size_MHz": 13.0, "highest_NQR_line_MHz": 6.71}}}, "structure": {"cell": {"a": 10.72, "b": 13.388, "c": 6.594}, "sites": [["Y", "4a", 0, 0.096, 0], ["Y", "8b", 0.1865, 0.4009, 0.0863], ["In", "4a", 0, 0.2986, 0.6129], ["S", "4a", 0, 0.2806, 0.2464], ["S", "4a", 0, 0.466, 0.7821], ["S", "8b", 0.1627, 0.031, 0.2912], ["S", "8b", 0.1719, 0.2279, 0.8167]], "relaxed_in": "r²SCAN", "starting_structure": "a calculated one from the Alexandria database"}, "ground_state": {"method": "r²SCAN", "program": "dft", "energy_above_hull_meV_per_atom": 13, "magnetic_order": "none"}, "notes_on_the_results": {"notes": ["By Löwdin's projections, In's p orbital along the axis of Vzz holds 0.57 electrons, and the two across it 0.50 each on average. These counts move charge from anions to cations, so they compare only between sites with like neighbours, and to about 0.03 electron. In our tests an imbalance of under 0.2 electron followed the gradient poorly.", "Where the asymmetry is near 1, Vzz's sign and axis say little."]}, "run_times": {"this_property": ["r²SCAN single point with electric field gradients (20 atoms, 90 k-points): 41 s on 4 vCPUs (AMD EPYC).", "r²SCAN single point (20 atoms, 90 k-points): 46 s on 4 vCPUs (AMD EPYC).", "Together these used 5.8 vCPU-minutes."]}}